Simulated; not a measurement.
{"formula": "Na2Mn(NH2)4", "space_group": "P2_1/c", "property": "orbital make-up of the electronic states", "method": {"name": "r²SCAN, with Löwdin's projections of the states", "program": "our DFT code", "known_error": "In our tests on 61 crystals, our DFT code and VASP agreed within 0.05 eV on a centre and 1 point on a share nine times in ten, but another choice of orbitals often changes a share by 10 to 60% of itself, and typically moves a centre by 0.1 eV, or by 0.3 for an early metal's d and 0.7 for a metal's p."}, "notes": ["Our DFT code projects the states on free atoms' orbitals, made orthogonal by Löwdin's method, and our own script averages over energy, so counts and shares are approximate.", "A shell's centre is the mean energy of the middle 80% of its filled states, over all its element's atoms, and its marks are the means around their 10% and 90% points. Its count includes its share of the bonds, so a formally empty shell has one too.", "What a shell has below the lowest energy that is counted, as in the 2s bands of N, O and F, is left out, so its count can be short.", "Energies are from the valence-band top, and states are counted down to −12 eV. A shell may have gaps between its marks, so its centre is a mean and needn't be a level. Weight in a distant band can pull a mark far out, and the centre too.", "The shares of the highest filled and the lowest empty state are means over any states that are degenerate with them. Those within 0.3 eV can differ, since a flatter band nearby can outweigh that state.", "The remaining notes are on the crystal's structure and ground state.", "r²SCAN can choose the wrong magnetic order, or give one to a crystal that really has none."], "caution": "Some of these results are doubtful; see the notes after them.", "values": {"filled_shells": {"Mn 3d": {"electrons_per_atom": 5.2, "centre_eV": -1.9, "lower_mark_eV": -4.4, "upper_mark_eV": -0.2}, "N 2p": {"electrons_per_atom": 4.5, "centre_eV": -4.25, "lower_mark_eV": -7.6, "upper_mark_eV": -1.4}, "H 1s": {"electrons_per_atom": 0.4, "centre_eV": -7.01, "lower_mark_eV": -7.9, "upper_mark_eV": -4.5}}, "shares_within_0.3_eV_of_the_valence_band_top_percent": {"Mn 3d": 48, "N 2p": 45, "H 1s": 1, "the rest": 6}, "shares_within_0.3_eV_of_the_conduction_band_bottom_percent": {"H 1s": 18, "N 2p": 4, "Mn 3d": 1, "the rest": 76}, "shares_of_the_highest_filled_state_percent": {"N 2p": 51, "Mn 3d": 44, "the rest": 5}, "shares_of_the_lowest_empty_state_percent": {"H 1s": 17, "N 2p": 2, "Mn 3d": 1, "the rest": 80}}, "structure": {"cell": {"a": 6.129, "b": 14.361, "c": 7.05, "beta": 115.91}, "sites": [["Na", "4e", 0.2183, 0.1488, 0.3626], ["Na", "4e", 0.2499, 0.5591, 0.0367], ["Mn", "4e", 0.261, 0.1165, 0.8386], ["N", "4e", 0.0065, 0.2126, 0.6437], ["N", "4e", 0.0695, 0.513, 0.2849], ["N", "4e", 0.4604, 0.16, 0.1532], ["N", "4e", 0.5048, 0.0861, 0.7021], ["H", "4e", -0.0025, 0.7483, 0.9827], ["H", "4e", 0.0525, 0.4967, 0.6544], ["H", "4e", 0.1654, 0.7191, 0.871], ["H", "4e", 0.1902, 0.5578, 0.3918], ["H", "4e", 0.3653, 0.6695, 0.3251], ["H", "4e", 0.3606, 0.6347, 0.7368], ["H", "4e", 0.417, 0.225, 0.1847], ["H", "4e", 0.4098, 0.5271, 0.7199]], "relaxed_in": "r²SCAN", "starting_structure": "a calculated one from the Materials Project"}, "ground_state": {"method": "r²SCAN", "program": "our DFT code", "energy_above_hull_meV_per_atom": 8, "magnetic_order": "antiferromagnetic"}, "notes_on_the_results": {"notes": ["The rest of the states lies in shells that aren't named, such as most elements' outer s, or in no orbital, as between the atoms. At the conduction-band bottom it is so large that the named shells are a poor description. Most metals' empty p shells aren't projected on, so their neighbours' counts and shares take in part of that weight.", "The remaining notes are on the crystal's structure and ground state.", "Without a U, the gap in r²SCAN of a compound with moments on an open d shell can be several times too narrow."]}, "run_times": {"this_property": ["Our DFT code, r²SCAN single point with density of states (60 atoms, 60 k-points, 360-point k-mesh for the density of states, spin-polarised): 9.7 min on 16 vCPUs (AMD EPYC)."]}}